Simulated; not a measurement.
{"formula": "LaHfNbO6", "space_group": "P-31c", "property": "effective masses", "method": {"name": "r²SCAN without spin–orbit coupling or phonons, as the bare bands' conductivity masses, averaged over each edge's carriers at 300 K", "program": "The DFT code and BoltzTraP2 26.3.1"}, "notes": ["A carrier's mass is the harmonic mean over directions.", "The distance to the next band is the least at one k-point, among the states within 0.1 eV of the edge.", "Coordinates of k are in the reciprocal axes of the conventional cell.", "The remaining notes are on the crystal's structure and ground state.", "In a wide-gap oxide of Ti, V, Nb, Ta, Mo or W, the gap in r²SCAN is typically 0 to 15% below the measured edge of absorption, by our tests."], "caution": "Some of these results are doubtful; see the notes after them.", "values": {"electron_mass_mₑ": 5.7, "electron_masses_by_direction_mₑ": {"in the ab plane": 5.1, "along c": 7.6}, "electron_density_of_states_mass_mₑ": 13, "effective_density_of_conduction_states_at_300_K_per_cm3": 1.2e+21, "conduction_bottom_at": "near k = (0.66, −0.32, 0.13)", "distance_to_the_next_conduction_band_eV": 0.0, "hole_mass_mₑ": 2.2, "hole_masses_by_direction_mₑ": {"in the ab plane": 2.6, "along c": 1.8}, "hole_density_of_states_mass_mₑ": 4.9, "effective_density_of_valence_states_at_300_K_per_cm3": 2.7e+20, "valence_top_at": "M", "distance_to_the_next_valence_band_eV": 0.02}, "structure": {"cell": {"a": 5.392, "c": 10.233}, "sites": [["La", "2b", 0, 0, 0], ["Hf", "2c", "1/3", "2/3", 0.25], ["Nb", "2d", "2/3", "1/3", 0.25], ["O", "12i", 0.0117, 0.3742, 0.6424]], "relaxed_in": "r²SCAN", "starting_structure": "a calculated one from the Alexandria database"}, "ground_state": {"method": "r²SCAN", "program": "dft", "energy_above_hull_meV_per_atom": 69, "magnetic_order": "none"}, "notes_on_the_results": {"notes": ["Two bands meet at the conduction bottom, to within 5 meV.", "HSE06 puts the conduction bottom at M, so the electrons' masses may differ from these."], "on_the_method": {"known_error": "We have no test on bands as narrow as its electrons', whose masses depend strongly on the functional, and whose real carriers often hop as small polarons, while in our tests the holes' masses of nine semiconductors were 13% off HSE06's."}}, "run_times": {"this_property": ["r²SCAN single point with band energies, 2 runs (18 atoms, 48 k-points): 9 s (bands at 1 k-point) and 16 s (bands at 35 k-points) on 4 vCPUs (AMD EPYC).", "r²SCAN single point with band energies, 4 runs (18 atoms, 48 k-points): from 15 s (bands at 183 k-points) to 28 s (bands at 320 k-points) on 16 vCPUs (AMD EPYC), summing to 81 s.", "BoltzTraP2, band interpolation and Boltzmann transport (18 atoms, 12 bands, 395 irreducible k-points): 9 s on 4 vCPUs (AMD EPYC).", "Together these used 24 vCPU-minutes."]}}